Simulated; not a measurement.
{"formula": "GeV2S4", "space_group": "C2/m", "property": "altermagnetism and spin splitting", "method": {"name": "r²SCAN", "program": "dft", "known_error": "Its classing of a given order agreed with a second analysis for all 137 antiferromagnets in our tests, so it is as sure as the calculated order and structure."}, "notes": ["These values belong to the calculated collinear order, which may well not be the real one, and another order would have others.", "In the calculated order, spins are opposed in half of the V–V pairs at 3.11 Å and in all at 3.45 Å. The real crystal's pattern can be another.", "The remaining notes are on the crystal's structure and ground state.", "Without a U, r²SCAN can turn an insulating sulfide or selenide with moments into a metal, as r²SCAN did GaV₄S₈ in our tests, though most such metals had no gap in HSE06 either.", "r²SCAN can give a metal moments that are too large, or that the real one lacks, and can choose the wrong order."], "caution": "The crystal's structure or ground state is in some doubt; see the notes after the results.", "values": {"is_altermagnet": false, "largest_spin_moment_within_a_sphere_μB": 1.64}, "structure": {"cell": {"a": 13.413, "b": 3.454, "c": 5.974, "beta": 112.6}, "sites": [["Ge", "2a", 0, 0, 0], ["V", "4i", 0.263, 0, 0.2967], ["S", "4i", 0.1276, 0, 0.4623], ["S", "4i", 0.3518, 0, 1.0023]], "relaxed_in": "r²SCAN", "starting_structure": "a calculated one from the Alexandria database"}, "ground_state": {"method": "r²SCAN", "program": "dft", "energy_above_hull_meV_per_atom": 92, "magnetic_order": "antiferromagnetic", "kind_of_order_is_decided_in_this_method": false}, "notes_on_the_results": {"notes": ["It isn't an altermagnet, since a translation takes one spin's atoms to the other's, which makes the two spins' bands the same at every k-point. None of the orders that were searched is one.", "The remaining notes are on the crystal's structure and ground state.", "The magnetic order is undecided, since the lowest states are too close to rank with confidence.", "A non-collinear magnetic order, of which none was calculated, is likely to be lower.", "In its magnetic order, a distortion strains the crystal by up to 0.9% and shifts atoms by up to 0.05 Å, which is averaged out in the structure that is given."]}}